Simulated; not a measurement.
{"formula": "Ga5O7(OH)", "space_group": "P6_3mc", "property": "second-order optical susceptibility", "method": {"name": "r²SCAN perturbation theory to third order, for the electrons at low frequency with the ions held", "program": "The DFT code, with our own scripts for the figures over directions", "known_error": "In our tests on 17 crystals with gaps over 1.5 eV in r²SCAN, a main entry was typically 15% from the one measured with infrared light and at worst 3 times it, in NaNO₂, and small entries were far rougher."}, "notes": ["The response has local fields but no excitons, and keeps r²SCAN's own gap, which is about 3.2 eV on its k-mesh, though a mesh can miss the band edges.", "d is half of χ⁽²⁾, in Voigt's notation with x along a and z along c. Symmetry, and Kleinman's at low frequency, gives the entries that aren't listed, and all change sign in the inverted crystal.", "A powder's d is Kurtz and Perry's root mean square over orientations, which ignores phase matching. The largest d is a size, without its sign.", "Miller's ratio is the powder's d over the cube of the mean linear susceptibility.", "The groups that contain hydrogen are held in one orientation here. In a real crystal such groups often turn or are disordered, which can average their share of the effect away.", "The remaining notes are on the crystal's structure and ground state.", "The gap in r²SCAN is typically 20 to 30% too narrow, by our tests."], "values": {"powder_d_pm_per_V": 0.26, "largest_d_with_pump_and_harmonic_polarised_alike_pm_per_V": 0.61, "light_polarised_for_that_d": "along c", "d_pm_per_V": {"d33": -0.61, "d31": 0.16}, "refractive_indices_for_light_polarised": {"across c": 1.961, "along c": 1.911}, "miller_ratio_pm_per_V": 0.012}, "structure": {"cell": {"a": 5.824, "c": 9.063}, "sites": [["Ga", "2b", "1/3", "2/3", 0], ["Ga", "2b", "1/3", "2/3", 0.3829], ["Ga", "6c", 0.1661, 0.8339, 0.6795], ["O", "2a", 0, 0, 0.0579], ["O", "2b", "1/3", "2/3", 0.7912], ["O", "6c", 0.165, 0.835, 0.2826], ["O", "6c", 0.4849, 0.5151, 0.5433], ["H", "2a", 0, 0, 0.4502]], "relaxed_in": "r²SCAN", "starting_structure": "a calculated one from the Materials Cloud three-dimensional crystals database, as copied in the data set Massive Atomic Diversity"}, "ground_state": {"method": "r²SCAN", "program": "dft", "energy_above_hull_meV_per_atom": 10, "magnetic_order": "none"}, "run_times": {"this_property": ["r²SCAN DFPT Raman tensors and χ⁽²⁾ with their ground state (28 atoms, 18 k-points, 75-point k-mesh for the density and further k-points of its own for the field's response): 4.6 min on 16 vCPUs (Intel Xeon)."]}}